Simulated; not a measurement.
{"formula": "BaCuTeF", "space_group": "P4/nmm", "property": "an insulator's band gap by Slater's half-occupation idea, a semilocal stand-in for GW", "method": {"name": "the DFT-1/2 method, starting from the crystal as relaxed in r²SCAN", "program": "VASP 6.6.1; Quantum ESPRESSO 7.5 for the free atoms' tabulated potentials", "run_in": "PBEsol-1/2", "in_general": "Ferreira, Marques and Teles's method (2008) adds to PBEsol the change in an atom's potential on losing half an electron, cut off to give the widest gap. It is self-consistent, without spin–orbit coupling. Against Tran and Blaha's measured gaps (2017), ours average 0.3 eV too wide for 32 semiconductors (at worst 1.0), and too narrow for five wide-gap oxides (0.5), seven wide-gap halides (1.0), and copper(I) oxide and halides (0.9). Quantum ESPRESSO's atomic code gives that change in the potential, and VASP the levels. Our own scripts trim the change, add it to the PAW data, choose the shells and radii, and find the band edges.", "caveats": ["The compounds of copper(I) that we compared with measurement have much Cu d at the top too. On average the gaps of three halides and an oxide came out 0.9 eV too narrow, and those of six chalcopyrites with S, Se or Te 0.3 eV.", "Its base functional and its rule for d shells were kept here partly because the alternatives overshot measured gaps further, and this crystal may have been among those compared."]}, "notes": ["In plain PBEsol, the valence top's projection on the atoms' orbitals is 53% Cu d and 43% Te p. Half an electron was taken from each of Cu 3d and Te 5p."], "values": {"band_gap_in_PBEsol-1/2_in_eV": 2.14, "excess_of_the_least_direct_gap_over_the_band_gap_in_PBEsol-1/2_in_eV": 0}, "structure": {"origin_choice": 2, "cell": {"a": 4.422, "c": 9.415}, "sites": [["Ba", "2c", 0.25, 0.25, 0.3433], ["Cu", "2a", 0.75, 0.25, 0], ["Te", "2c", 0.25, 0.25, 0.8401], ["F", "2b", 0.75, 0.25, 0.5]], "relaxed_in": "r²SCAN", "starting_structure": "a calculated one from the Materials Project"}, "notes_on_the_results": {"notes": ["Band gap in PBEsol-1/2, by VASP, on the structure that r²SCAN gave: 2.14 eV, direct, at Γ.", "The radii were scanned on a coarser k-mesh, where plain PBEsol gives a gap of 0.89 eV. Each shell was scanned with the other kept shells corrected. With Cu 3d's potential cut off at 0.76, 0.89 and 1.04 Å, the gap is 2.09, 2.14 and 2.09 eV, against 1.51 without it, so 0.89 Å was taken. With Te 5p's potential cut off at 1.69, 1.98 and 2.32 Å, the gap is 2.04, 2.13 and 2.03 eV, against 1.31 without it, so 1.98 Å was taken.", "With the correction, the projection is 54% Cu d and 43% Te p at the valence top, and 47% Cu s, 17% Cu d, 17% Te d and 16% Ba d at the conduction bottom. Only 35% of the bottom projects on the atoms' orbitals, so much of it lies outside their spheres, which those shares don't show. The compounds of copper(I) that we compared with measurement have much Cu d at the top too. On average the gaps of three halides and an oxide came out 0.9 eV too narrow, and those of six chalcopyrites with S, Se or Te 0.3 eV.", "Band gap in r²SCAN itself, by our DFT code in the ground state: 1.23 eV, direct, at Γ."]}, "run_times": {"this_calculation": ["VASP, PBEsol-1/2 ground state and band-edge search, with the coarser runs that choose the correction (8 atoms, 75 k-points): 3.4 min on 16 vCPUs (Intel Xeon)."]}}